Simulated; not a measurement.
{"formula": "Rb2KLiBr4", "space_group": "Imma", "property": "relaxed structure and formation energy", "method": {"name": "r²SCAN+rVV10", "program": "dft"}, "notes": ["A learned potential took the relaxation's first steps, and DFT finished it. No distortion of lower symmetry was looked for, except any that an order of spins or orbitals brings, so the crystal may be unstable against one.", "The hull is built from a list of measured and predicted phases of these elements, in the same method. Most of those were relaxed by a learned potential and then loosely by DFT, which in a few left the potential's cell as it was.", "A label such as Rb1 counts that element's sites, in the structure's order.", "The formation energy is relative to bcc Rb, bcc K, bcc Li and solid Br₂.", "Our list of phases has no other structure of this formula, so none was compared.", "The gap of a halide in r²SCAN+rVV10 is typically 25 to 35% too narrow, by our tests."], "structure": {"cell": {"a": 9.183, "b": 9.121, "c": 12.868}, "sites": [["Rb", "4a", 0, 0, 0], ["Rb", "4c", 0.25, 0.25, 0.25], ["K", "4d", 0.25, 0.25, 0.75], ["Li", "4b", 0, 0, 0.5], ["Br", "8h", 0, 0.0087, 0.7248], ["Br", "8i", 0.2185, 0.25, 0.5038]], "relaxed_in": "r²SCAN+rVV10", "before_relaxation": {"source": "a calculated one from the Alexandria database", "space_group": "Imma", "cell": {"a": 9.34, "b": 9.466, "c": 13.047}, "sites": [["Rb", "4a", 0, 0, 0], ["Rb", "4c", 0.25, 0.25, 0.25], ["K", "4d", 0.25, 0.25, 0.75], ["Li", "4b", 0, 0, 0.5], ["Br", "8h", 0, 0.0076, 0.7153], ["Br", "8i", 0.2282, 0.25, 0.504]]}}, "values": {"formation_energy_eV_per_atom": -1.858, "energy_above_hull_meV_per_atom": 67, "cohesive_energy_eV_per_atom": 3.12, "band_gap_eV": 4.73, "gap_is_direct": true, "least_direct_gap_eV": 4.73, "density_g_per_cm3": 3.31, "volume_Å3_per_atom": 33.68, "magnetic_order": "none", "dimensions_of_bonding": 3, "is_polar": false, "nearest_neighbours_Å": {"Li–Br": 2.89, "K–Br": 3.18, "Rb–Br": 3.28}, "neighbours": {"Rb1": "6 Br (4 at 3.45 and 2 at 3.54 Å) [RbBr₆ octahedron, angles 83 to 97°]", "Rb2": "6 Br (2 at 3.28 and 4 at 3.31 Å) [RbBr₆ octahedron, angles 81 to 99°]", "K": "6 Br (2 at 3.18 and 4 at 3.20 Å) [KBr₆ octahedron, angles 80 to 100°]", "Li": "6 Br (2 at 2.89 and 4 at 3.04 Å) [LiBr₆ octahedron, angles 83 to 97°]", "Br1": "1 Li at 2.89 Å, 2 K at 3.20 Å and 3 Rb (2 at 3.31 and 1 at 3.54 Å)", "Br2": "2 Li at 3.04 Å, 1 K at 3.18 Å and 3 Rb (1 at 3.28 and 2 at 3.45 Å)"}, "lowest_mixture_of_other_formulas": [{"formula": "Rb2LiBr3", "space_group": "Pnma", "share_of_atoms": 0.75, "formation_energy_eV_per_atom": -1.908, "structure_is_from": "Alexandria"}, {"formula": "KBr", "space_group": "Fm-3m", "share_of_atoms": 0.25, "formation_energy_eV_per_atom": -1.979, "structure_is_from": "the Materials Project"}], "energy_above_that_mixture_meV_per_atom": 67}, "notes_on_the_results": {"notes": ["Through its 6 Br, Li shares edges with 2 Li. That count leaves out Rb and K.", "No moments survive from a start with parallel spins.", "The band gap is direct, at Γ."], "on_the_method": {"known_error": "On compounds with a large volume per atom in our tests, it missed measured formation enthalpies by 0.06 eV per atom and volumes by 1.7% on average. Its competing phases and elements may have used any of our builds. Put on one zero, their energies agreed within 0.13 meV per atom in nine of ten, but about one magnetic run in fifty ended in another state."}}, "run_times": {"relaxation_and_ground_state": ["The learned potential PET-MAD, first guess at the structure, which DFT may not use (16 atoms): 10 s on 4 vCPUs (Intel Xeon).", "r²SCAN+rVV10 single point (16 atoms, 16 k-points, spin-polarised): 26 s on 4 vCPUs (Intel Xeon).", "r²SCAN+rVV10 single point (16 atoms, 72 k-points): 10 s on 16 vCPUs (Intel Xeon).", "r²SCAN+rVV10 relaxation (16 atoms, 16 k-points, 4 steps): 12 s on 16 vCPUs (Intel Xeon).", "r²SCAN+rVV10 single point with band energies (16 atoms, 16 k-points, bands at 55 k-points): 15 s on 16 vCPUs (Intel Xeon).", "r²SCAN+rVV10 single point with band energies (16 atoms, 16 k-points, bands at 4 k-points): 15 s on 4 vCPUs (Intel Xeon).", "Together these used 13 vCPU-minutes."]}}